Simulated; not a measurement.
{"formula": "Na2HoTmSe4", "space_group": "P2/m", "property": "effective masses", "method": {"name": "r²SCAN+rVV10 without spin–orbit coupling or phonons, as the bare bands' conductivity masses, averaged over each edge's carriers at 300 K", "program": "Our DFT code and BoltzTraP2 26.3.1", "known_error": "We have no test with 4f electrons in the core, and in our tests against HSE06 with spin–orbit coupling, r²SCAN's mean masses were 8% off for the electrons of 12 semiconductors and 13% off for the holes of nine, which were mostly too light."}, "notes": ["A carrier's mass is the harmonic mean over directions.", "The distance to the next band is the least at one k-point, among the states within 0.1 eV of the edge.", "Real 4f levels, which are left out, can lie within the gap, and then take the place of a band edge.", "Spin–orbit coupling splits a degenerate valence top, and can make the holes' density-of-states mass lighter.", "Coordinates of k are in the reciprocal axes of the conventional cell.", "The remaining notes are on the crystal's structure and ground state.", "Ho and Tm are calculated as trivalent, with their 4f electrons held in the core, so those moments and levels are left out. Their PAW files are pslibrary's, regenerated with an added f projector that was set by agreement with VASP.", "Tm's empty 4f level may really lie below the conduction band, and narrow the gap.", "The gap in r²SCAN+rVV10 is usually too narrow, unless a real 4f level lies inside it."], "structure": {"cell": {"a": 7.044, "b": 4.067, "c": 7.249, "beta": 108.9}, "sites": [["Na", "1a", 0, 0, 0], ["Na", "1e", 0.5, 0.5, 0], ["Ho", "1f", 0, 0.5, 0.5], ["Tm", "1g", 0.5, 0, 0.5], ["Se", "2m", 0.2456, 0, 0.7312], ["Se", "2n", 0.2585, 0.5, 0.2698]], "relaxed_in": "r²SCAN+rVV10", "starting_structure": "a calculated one from the Alexandria database"}, "values": {"electron_mass_mₑ": 0.51, "electron_masses_by_direction_mₑ": {"along b": 0.44, "at 3° from a": 0.45, "at 3° from the normal to the ab plane": 0.69}, "electron_density_of_states_mass_mₑ": 1.1, "effective_density_of_conduction_states_at_300_K_per_cm3": 3.1e+19, "conduction_bottom_at": "zone-boundary point k = (0.5, 0.5, −0.5)", "distance_to_the_next_conduction_band_eV": 0.01, "hole_mass_mₑ": 0.71, "hole_masses_by_direction_mₑ": {"along a": 0.51, "along b": 0.51, "normal to the ab plane": 3.1}, "hole_density_of_states_mass_mₑ": 1.4, "effective_density_of_valence_states_at_300_K_per_cm3": 4.3e+19, "valence_top_at": "Γ", "distance_to_the_next_valence_band_eV": 0.0}, "ground_state": {"method": "r²SCAN+rVV10", "program": "our DFT code", "energy_above_hull_meV_per_atom": 0, "magnetic_order_without_4f_moments": "none"}, "notes_on_the_results": {"notes": ["The conduction band comes within 0.02 eV of its bottom at Γ too.", "Two bands meet at the valence top, to within 5 meV."]}, "run_times": {"this_property": ["Our DFT code, r²SCAN+rVV10 single point with band energies (8 atoms, 54 k-points, bands at 78 k-points): 15 s on 4 vCPUs (Intel Xeon).", "Our DFT code, r²SCAN+rVV10 single point with band energies, 4 runs (8 atoms, 54 k-points): from 10 s (bands at 265 k-points) to 19 s (bands at 293 k-points) on 16 vCPUs (Intel Xeon), summing to 57 s.", "BoltzTraP2, band interpolation and Boltzmann transport (8 atoms, 5 bands, 600 irreducible k-points): 5 s on 4 vCPUs (AMD EPYC).", "Together these used 17 vCPU-minutes."]}}